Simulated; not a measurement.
{"reaction": "CoI2 → CoI + I", "what": "Loss of I from cobalt diiodide as a radical, in the gas", "about": "Each species is calculated as one uncharged molecule in vacuum, in its lowest form found, whatever its form in a real solid, liquid or vapour. Molecules are chosen to fill series, and some have never been made.", "series": ["Loss of I from MI2 as a radical, in the gas", "Loss of X from CoX2 as a radical, in the gas", "Loss of I from CoIₙ as a radical, in the gas"], "method": {"program": "The DFT code, in Gaussian basis sets, with all electrons and scalar relativity (X2C).", "structures": "Shapes, conformers and spins were searched with the learned potential OrbMol-v2. The lowest few of each spin were then relaxed in PBE0-D3(BJ), which also gave the harmonic vibrations. That used x2c-TZVPPall on C and H, and the energies' basis on other atoms.", "energies": "Single points on those structures, each with a search for lower electronic states, in x2c-TZVPPall (quadruple zeta from K on) with added diffuse functions, and with no counterpoise correction. Open shells are unrestricted, and so is a singlet where that lowers it. Each species has the spin that is lowest in ωB97M-V, which is the main method. ωB97M(2) is a double hybrid. Its second-order term can fail badly for a partly filled d shell, above all in the first row.", "CCSD(T)": "On restricted Hartree–Fock orbitals, in x2c-TZVPPall, plus MP2's change on going to x2c-QZVPPall with added diffuse functions. Hf to Hg instead have cc-pwCVTZ-PP and cc-pwCVQZ-PP, with core potentials. The valence is correlated, with any shells just under it, and the rest is frozen. It isn't extrapolated to a complete basis.", "thermal_terms": "An ideal gas at 1 bar, of rigid rotors with PBE0-D3(BJ)'s unscaled harmonic vibrations. The entropy of modes under about 100 cm⁻¹ is damped by Grimme's formula. Only one conformer counts, so entropies and free energies of floppy molecules are rough. All the methods share these terms, and the spin–orbit shift.", "charges_and_bond_orders": "Intrinsic charges and spin populations come from the DFT code's own form of intrinsic atomic orbitals, and bond orders are Wiberg–Mayer indices in similar orbitals.", "spin_orbit_coupling": "Its shift is that of self-consistent two-component PBE0, in a triple-zeta basis with spin–orbit core potentials on heavy atoms. A light degenerate radical has its first-order lowering instead, and a free F, Cl or Br atom has its hydride's shift plus that lowering (an atom's from the DFT code's built-in PBE atom)."}, "check_against_measurements": "On 30 measured transition metals' bond enthalpies (nearly all to F, Cl or methyl, and none of them to Zr or Hf), ωB97M-V is off by a mean of 18 kJ/mol (4.8%), and passes the marks that were set beforehand. Its changes between like molecules are 23% off, and 47 of the 49 clear ones have the right sign. The other methods' mean errors are PBE0-D3(BJ) 3.7%, r²SCAN-D4 6.2%, ωB97M(2) 5.3%, CCSD(T) 3.8% on 25. CCSD(T)'s leaves out 1 case with a free Cu atom or opposed spins, withheld by a rule made after this check showed that such values can be far off.", "check_of_the_search": "Of 139 random reactions that were searched again, with 2.5 times the effort and other random starts, 0 of 263 species and 2 of 32 saddles came out over 4 kJ/mol lower. The largest fall in a barrier was 41 kJ/mol (13%). The reaction enthalpies moved by a mean of 0.1 kJ/mol (0.04%). That leaves out 1 whose repeat hadn't ended.", "doubts": ["CoI has a degenerate ground state, whose spin–orbit lowering (about 9 kJ/mol to first order) is treated only roughly, and may be missed in part or wholly. Every method shares that error.", "Some of these results are doubtful; see the notes after them."], "products_less_reactants": {"enthalpy_at_298_K_kJ_per_mol": {"ωB97M-V": 261.8, "PBE0-D3(BJ)": 285.6, "r²SCAN-D4": 294.9, "ωB97M(2)": 275.4, "CCSD(T)": 298.7}, "agreement": "The 5 values agree on its sign. They span 37 kJ/mol, or 14% of ωB97M-V's.", "its_parts_kJ_per_mol": {"ωB97M-V electronic energy": 295.6, "spin–orbit shift": -31.5, "PBE0-D3(BJ) zero-point energy": -2.1, "heating to 298 K": -0.3}, "PBE0-D3(BJ)_entropy_at_298_K_J_per_mol_K": 122, "ωB97M-V_Gibbs_energy_at_1_bar_kJ_per_mol": {"298 K": 226, "500 K": 199, "700 K": 173}, "D3(BJ)_dispersion's_part_of_PBE0's_value_kJ_per_mol": 5.3}, "the_broken_bond_in_PBE0-D3(BJ)": {"ligand": "I", "distances_Å": {"Co–I": 2.408}, "bond_order": 0.79, "relaxed_force_constant_N_per_m": 177, "ligand's_intrinsic_charge_e": -0.49, "ligand's_Bader_charge_e": -0.43, "electronic_energy_to_part_the_unrelaxed_fragments_kJ_per_mol": 319, "their_relaxation_afterwards_kJ_per_mol": {"the rest": 0, "the ligand": 0}}, "ceilings_on_the_rate": {"method": "A rough ceiling, as no path was searched: the equilibrium constant, times the rate at which the two products would rejoin if every collision of hard spheres 5 Å across did so, and at most kT/h. A barrier to rejoining, a change of spin or the need to line up makes the real rate lower, perhaps by powers of ten. It's the forward rate alone, in the high-pressure limit, so a small molecule at a reactor's pressure can be far slower, and a surface far faster. The rates aren't checked against measurements, and an error of 10 kJ/mol changes one 8-fold at 300 °C. The methods share their entropies, whose error can be tenfold too, and isn't in the spread.", "200 °C": {"log10_of_the_rate_per_s": {"ωB97M-V": -12.7, "PBE0-D3(BJ)": -15.4, "r²SCAN-D4": -16.4, "ωB97M(2)": -14.2, "CCSD(T)": -16.8}, "spread_across_methods_in_powers_of_ten": 4.1, "in_ωB97M-V": {"set_by": "the products' parting", "ΔH_kJ_per_mol": 261, "log10_of_the_prefactor_of_exp(−ΔH/RT)_per_s": 16.1}}, "300 °C": {"log10_of_the_rate_per_s": {"ωB97M-V": -7.7, "PBE0-D3(BJ)": -9.8, "r²SCAN-D4": -10.7, "ωB97M(2)": -8.9, "CCSD(T)": -11.0}, "spread_across_methods_in_powers_of_ten": 3.4, "in_ωB97M-V": {"set_by": "the products' parting", "ΔH_kJ_per_mol": 261, "log10_of_the_prefactor_of_exp(−ΔH/RT)_per_s": 16.1}}, "400 °C": {"log10_of_the_rate_per_s": {"ωB97M-V": -4.1, "PBE0-D3(BJ)": -6.0, "r²SCAN-D4": -6.7, "ωB97M(2)": -5.2, "CCSD(T)": -7.0}, "spread_across_methods_in_powers_of_ten": 2.9, "in_ωB97M-V": {"set_by": "the products' parting", "ΔH_kJ_per_mol": 260, "log10_of_the_prefactor_of_exp(−ΔH/RT)_per_s": 16.1}}}, "species": [{"species": "CoI2", "name": "cobalt diiodide", "formula": "CoI2", "spin": "quartet", "⟨S²⟩_in_ωB97M-V": 3.763, "spins_tried": ["doublet", "quartet"], "starts_relaxed": {"by the learned potential": 14, "by DFT, until clearly higher": 6}, "in_PBE0-D3(BJ)": {"bonds_to_the_centre": [{"ligand": "I", "count": 2, "distances_Å": {"Co–I": 2.408}, "bond_order": 0.79, "relaxed_force_constant_N_per_m": 177, "ligand's_intrinsic_charge_e": -0.49}], "angles_degrees": {"I–Co–I": [180]}, "centre's_charge_e": {"intrinsic": 0.98, "Bader": 0.85}, "centre's_intrinsic_spin_population": 2.7, "dipole_moment_D": 0.0, "highest_filled_level_eV": -7.9, "orbital_gap_eV": 4.06, "zero_point_energy_kJ_per_mol": 3.6, "entropy_at_298_K_J_per_mol_K": 321, "strongest_harmonic_infrared_bands_[cm⁻¹,km/mol]": [[350, 93]], "atoms_Å": "Co 0.000 0.000 0.000; I 2.252 -0.204 0.827; I -2.252 0.204 -0.826"}}, {"species": "CoI", "name": "cobalt monoiodide", "formula": "CoI", "spin": "triplet", "⟨S²⟩_in_ωB97M-V": 2.039, "spins_tried": ["singlet", "triplet", "quintet"], "electronic_energies_of_other_low_spins_over_this_one_kJ_per_mol": {"broken-symmetry singlet (a mixture of spins, with ⟨S²⟩ = 1.00 in ωB97M-V)": {"ωB97M-V": 75.6, "PBE0-D3(BJ)": 73.9, "r²SCAN-D4": 90.8, "ωB97M(2)": 69.9}}, "starts_relaxed": {"by the learned potential": 22, "by DFT, until clearly higher": 3}, "in_PBE0-D3(BJ)": {"bonds_to_the_centre": [{"ligand": "I", "count": 1, "distances_Å": {"Co–I": 2.386}, "bond_order": 0.86, "relaxed_force_constant_N_per_m": 164, "ligand's_intrinsic_charge_e": -0.48}], "centre's_charge_e": {"intrinsic": 0.48, "Bader": 0.45}, "centre's_intrinsic_spin_population": 1.98, "dipole_moment_D": 4.54, "highest_filled_level_eV": -6.22, "orbital_gap_eV": 3.23, "zero_point_energy_kJ_per_mol": 1.6, "entropy_at_298_K_J_per_mol_K": 262, "strongest_harmonic_infrared_bands_[cm⁻¹,km/mol]": [[263, 10]], "atoms_Å": "Co 0.000 0.000 0.000; I -1.517 -1.823 -0.257"}}, {"species": "I", "name": "iodine atom", "formula": "I", "smiles": "[I]", "spin": "doublet", "⟨S²⟩_in_ωB97M-V": 0.753}], "notes_on_the_results": {"doubts": ["ωB97M-V's reaction energy is 37 kJ/mol below CCSD(T)'s 333 (both electronic), so the main value is unsure.", "CoI2 has a degenerate ground state, whose spin–orbit lowering (about 6 kJ/mol to first order) is treated only roughly, and may be missed in part or wholly. Every method shares that error.", "CCSD(T) is unsure for CoI, whose T1 diagnostic is 0.042."]}, "run_times": ["search over shapes, conformers and spins, with the learned potential OrbMol-v2, 2 runs (2 to 3 atoms): 12 to 14 s each on 4 vCPUs (AMD EPYC).", "PBE0-D3(BJ) relaxations and vibrations, in the DFT code, 3 runs (1 to 3 atoms): 6 to 2,510 s each on 4 vCPUs (AMD EPYC).", "single points in four functionals, with PBE0's charges and bond orders, in the DFT code, 4 runs (1 to 3 atoms): 7 to 342 s each on 4 vCPUs (AMD EPYC).", "PBE0 single points without and with spin–orbit coupling, in the DFT code, 3 runs (1 to 3 atoms): 4 to 81 s each on 4 vCPUs (AMD EPYC).", "CCSD(T) in a triple-zeta basis, and MP2 in a quadruple-zeta one, in the DFT code (3 atoms): 264 s on 8 vCPUs (Intel Xeon).", "CCSD(T) in a triple-zeta basis, and MP2 in a quadruple-zeta one, in the DFT code, 2 runs (1 to 2 atoms): 5 to 190 s each on 4 vCPUs (AMD EPYC).", "PBE0-D3(BJ) single points of the two unrelaxed fragments, in the DFT code (2 atoms): 21 s on 4 vCPUs (AMD EPYC)."]}